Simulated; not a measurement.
{"formula": "LuVO4", "space_group": "I4_1/amd", "property": "the electronic and static permittivities, Born charges and optical vibrations at Γ", "method": {"name": "the dielectric response, starting from the crystal as relaxed in PBE+U (U = 2.4 eV on V)", "program": "our DFT code", "run_in": "PBE+U", "as_run": ["Our DFT code calculated the response to a field and the vibrations at Γ by perturbation theory in PBE+U, for the relaxed crystal."], "by_quantity": ["birefringence: PBE+U, of the electrons alone, at long wavelengths; in size", "refractive index: PBE+U, of the electrons alone, at long wavelengths"], "in_general": "Perturbation theory gives the electronic permittivity and, except in most magnets, the Born charges. Where it can't take the ground state's functional, another stands in. Harmonic vibrations give the ions' part. Against measurements, r²SCAN's electronic permittivity was typically 5% off (HSE06's 2%), at worst 31% high or 66% low, and the top frequency 3%. Across 120 crystals, r²SCAN's static permittivity was typically 4% off below 20, and 21% above. Our DFT code gives the electrons' response and force constants. A repeat uses VASP. Our own scripts take slopes where runs give only forces or Berry phases, impose symmetry and sum rules, find the modes, and apply Gonze and Lee's formulas."}, "notes": ["Our DFT code calculated the response to a field and the vibrations at Γ by perturbation theory in PBE+U, for the relaxed crystal."], "values": {"electronic_permittivity": 4.36, "static_permittivity": 13.2, "refractive_index": 2.088, "birefringence": 0.195, "lowest_optical_vibration_at_Γ_in_cm⁻¹": 99, "highest_vibration_at_Γ_without_the_longitudinal_shift_in_cm⁻¹": 882, "highest_vibration_at_Γ_with_the_longitudinal_shift_in_cm⁻¹": 931}, "structure": {"origin_choice": 2, "cell": {"a": 7.091, "c": 6.267}, "sites": [["Lu", "4a", 0, 0.75, 0.125], ["V", "4b", 0, 0.25, 0.375], ["O", "16h", 0, 0.0634, 0.1995]], "relaxed_in": "PBE+U (U = 2.4 eV on V)", "starting_structure": "a measured one from the Crystallography Open Database"}, "notes_on_the_results": {"notes": ["Electronic permittivity ε∞, with the ions held: 4.08 in the plane of a and b and 4.91 along c, with a mean of 4.36. Well below the gap and above the vibrations, the mean gives a refractive index of 2.088, and the birefringence is 0.195, with the higher index for a field along c.", "Born charges in e, as means over directions: Lu +4.37, V +3.84 (principal values +3.38, +3.38 and +4.74), O −2.05 (principal values −3.89, −1.48 and −0.79).", "Static permittivity, with the ions free and the cell held: 10.5 in the plane of a and b and 18.5 along c, with a mean of 13.2. Of the 8.80 that the ions add to the mean, 3.90 comes from the vibration at 173 cm⁻¹ (kinetic energy 51% O, 37% Lu and 12% V), 2.79 from that at 169 cm⁻¹ (35% Lu, 33% O and 32% V) and 1.03 from that at 764 cm⁻¹ (68% O and 32% V). The polar vibrations' mean frequency, weighted by what each adds and taken over inverse squares, is 192 cm⁻¹.", "Optical vibrations at Γ, without the longitudinal shift, run from 99 to 882 cm⁻¹, and number 33. The lowest one's kinetic energy is 86% Lu, and the highest one's 100% O. With the field that a long polar wave brings, the highest frequency in any direction is 931 cm⁻¹, and that vibration's kinetic energy is 66% O and 34% V."]}, "run_times": {"this_calculation": ["Our DFT code, PBE+U DFPT Γ-point phonons, permittivity and Born charges with their ground state (12 atoms, 5×5×5 k-mesh, 6×6×6 k-mesh for the field's response in a reduced basis): 59 s on 16 vCPUs (AMD EPYC)."]}}